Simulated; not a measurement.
{"formula": "C9H10O3", "space_group": "P2_1", "property": "refractive index and optical absorption", "method": {"name": "r²SCAN+rVV10 by independent particles, moved to HSE06's gap, without excitons, local fields, phonons or spin–orbit coupling", "program": "dft", "known_error": "In our tests on three crystals of molecules or rare-gas atoms the refractive index was 6 to 9% too high, partly because their relaxed cells are denser than the measured ones."}, "notes": ["Local fields, which are strong in a molecule or a molecular ion, would lower the index most along its bonds, and can halve the birefringence, though they hardly changed a carbonate's.", "The onsets rest on HSE06's gap, which is too narrow in such crystals, and leave out excitons, which lower a real edge and so take back much of that error, or reverse it. In our two tests, that gap lay 0.3 and 0.4 eV above the measured edge of absorption.", "The remaining notes are on the crystal's structure and ground state.", "In a crystal of molecules, the gap in r²SCAN+rVV10 was typically 35 to 45% narrower than by G₀W₀ in our tests."], "values": {"refractive_index_at_long_wavelengths": 1.69, "electronic_permittivity": 2.85, "refractive_index_at_589_nm": 1.72, "refractive_index_at_589_nm_by_polarisation": {"at 34° from c": 1.68, "along b": 1.69, "at 32° from a": 1.78}, "birefringence_at_long_wavelengths": 0.088, "birefringence_at_589_nm": 0.102, "abbe_number": 29, "onset_of_direct_absorption_at_1_per_μm_eV": 4.63, "onset_above_band_gap_eV": 0.07, "onset_of_direct_absorption_at_10_per_μm_eV": 5.09, "direct_absorption_at_589_nm_per_μm": 0, "efficiency_of_an_ideal_solar_cell_0.5_μm_thick_by_direct_absorption_percent": 0.0}, "structure": {"cell": {"a": 8.449, "b": 4.727, "c": 9.889, "beta": 91.33}, "sites": [["C", "2a", 0.0095, 0, 0.1671], ["C", "2a", 0.0282, 0.6862, 0.36], ["C", "2a", 0.053, 0.3942, 0.714], ["C", "2a", 0.1548, 0.8984, 0.1245], ["C", "2a", 0.1715, 0.5845, 0.315], ["C", "2a", 0.2362, 0.6902, 0.1969], ["C", "2a", 0.2805, 0.699, 0.7245], ["C", "2a", 0.3755, 0.5931, 0.8466], ["C", "2a", 0.3909, 0.8215, 0.6205], ["H", "2a", 0.0229, 0.107, 0.5478], ["H", "2a", 0.0506, 0.6609, 0.8925], ["H", "2a", 0.204, 0.9864, 0.0333], ["H", "2a", 0.2023, 0.8674, 0.7597], ["H", "2a", 0.2326, 0.4211, 0.3729], ["H", "2a", 0.3474, 0.6078, 0.1616], ["H", "2a", 0.3203, 0.9012, 0.5351], ["H", "2a", 0.4275, 0.2706, 0.9535], ["H", "2a", 0.459, 0.9943, 0.6654], ["H", "2a", 0.4714, 0.6588, 0.5845], ["O", "2a", 0.1921, 0.481, 0.6596], ["O", "2a", 0.3584, 0.3244, 0.8738], ["O", "2a", 0.4621, 0.7557, 0.9102]], "relaxed_in": "r²SCAN+rVV10", "starting_structure": "a measured one from the Crystallography Open Database"}, "ground_state": {"method": "r²SCAN+rVV10", "program": "dft", "energy_above_hull_meV_per_atom": 180, "magnetic_order": "none"}, "notes_on_the_results": {"notes": ["Every transition is moved up by 0.87 eV, which makes the least direct gap 4.61 eV, as in HSE06. The band gap in HSE06 is 4.56 eV, and without phonons nothing is absorbed between the two.", "The transition across r²SCAN+rVV10's least direct gap, at Γ, is weak: its Kane energy 2|p|²/m is 0.16 eV, as a mean over polarisations. The first transition at that point whose mean Kane energy is 1 eV or more lies 1.00 eV higher.", "Some polarisation reaches 1 per μm at 4.61 eV, and at 5.06 eV all of them do, a spread of 0.45 eV. The first polarisation lies at 17° from c and the last at 12° from a, 86° apart.", "Up to 12 eV, the mean ε₂, smoothed by 0.1 eV, has peaks of 2.8 at 5.6 eV, 5.0 at 6.0 eV, 3.1 at 6.6 eV and 1.3 at 8.0 eV.", "The remaining notes are on the crystal's structure and ground state.", "Its volume ends 5% smaller than in the measured structure from which it began. The calculation leaves out thermal and zero-point expansion."]}, "run_times": {"this_property": ["HSE06 single point with band energies (44 atoms, 18 k-points, bands at 6 k-points): 31 s on 16 vCPUs (AMD EPYC).", "r²SCAN+rVV10 single point with independent-particle optics (44 atoms, 48 k-points, 24-point k-mesh for the optics, 165 bands, k·p interpolation between the k-points): 29 s on 16 vCPUs (AMD EPYC).", "r²SCAN+rVV10 single point with independent-particle optics (44 atoms, 48 k-points, 1 k-point for the optics, 65 empty bands): 28 s on 16 vCPUs (AMD EPYC).", "Together these used 23 vCPU-minutes."]}}